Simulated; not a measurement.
{"series": "Exchange of X in Co(chd)X with H2, in the gas", "what_changes": "the ligand X", "about": "These values are gathered from the members' own records, and the series may have further members that aren't given here. A pair of members is compared in the methods that have both. The methods disagree on it if two put it in opposite orders, each by more than any stated margin, and it's otherwise too close to tell if one is within that margin. Signs are counted likewise. A percentage is null where the mean size is within the margin. Agreement between methods doesn't show that they're right.", "quantities": [{"quantity": "the reaction's enthalpy at 298 K, in kJ/mol", "methods_and_checks": ["Single points, in Gaussian bases, on PBE0-D3(BJ) structures, with shared vibrational and spin–orbit terms. CCSD(T) is in a triple-zeta basis, with MP2's correction to quadruple zeta. A member may never have been made. The check that follows covers only the members that are marked as within it. On 30 measured exchange enthalpies (nearly all the mean, per ligand, of replacing all of a centre's halides, methyls or hydrides with HF or water), ωB97M-V is off by a mean of 5 kJ/mol (11%), and passes the marks that were set beforehand."], "members": [{"member": "CoCp(chd) (X = Cp)", "note": "ωB97M-V's reaction energy is 88 kJ/mol below CCSD(T)'s 268 (both electronic), so the main value is unsure. CCSD(T) is unsure for CoCp(chd), whose T1 diagnostic is 0.042. Its own record has more doubts.", "ωB97M-V": 183.2, "PBE0-D3(BJ)": 182.3, "r²SCAN-D4": 237.8, "ωB97M(2)": 395.6, "CCSD(T)": 271.7}, {"member": "Co(MeCp)(chd) (X = MeCp, methylcyclopentadienyl)", "note": "ωB97M-V's reaction energy is 91 kJ/mol below CCSD(T)'s 272 (both electronic), so the main value is unsure. CCSD(T) is unsure for Co(MeCp)(chd), whose T1 diagnostic is 0.041. Its own record has more doubts.", "ωB97M-V": 184.7, "PBE0-D3(BJ)": 182.8, "r²SCAN-D4": 239.4, "ωB97M(2)": 401.0, "CCSD(T)": 275.8}], "agreement": {"margin": 4.0, "all methods": {"on_each_member's_sign": {"agree": 2, "disagree": 0}, "on_each_pair's_order": {"agree": 0, "disagree": 0, "too_close_to_tell": 1}}, "PBE0-D3(BJ) against ωB97M-V": {"on_each_member's_sign": {"agree": 2, "disagree": 0}, "on_each_pair's_order": {"agree": 0, "disagree": 0, "too_close_to_tell": 1}, "mean_difference": -1.4, "mean_absolute_difference_as_percent_of_the_mean_size": 0.8, "mean_absolute_difference_in_changes_between_members_as_percent_of_their_mean_size": null}, "r²SCAN-D4 against ωB97M-V": {"on_each_member's_sign": {"agree": 2, "disagree": 0}, "on_each_pair's_order": {"agree": 0, "disagree": 0, "too_close_to_tell": 1}, "mean_difference": 54.7, "mean_absolute_difference_as_percent_of_the_mean_size": 29.7, "mean_absolute_difference_in_changes_between_members_as_percent_of_their_mean_size": null}, "ωB97M(2) against ωB97M-V": {"on_each_member's_sign": {"agree": 2, "disagree": 0}, "on_each_pair's_order": {"agree": 0, "disagree": 0, "too_close_to_tell": 1}, "mean_difference": 214.0, "mean_absolute_difference_as_percent_of_the_mean_size": 116.5, "mean_absolute_difference_in_changes_between_members_as_percent_of_their_mean_size": null}, "CCSD(T) against ωB97M-V": {"on_each_member's_sign": {"agree": 2, "disagree": 0}, "on_each_pair's_order": {"agree": 0, "disagree": 0, "too_close_to_tell": 1}, "mean_difference": 89.8, "mean_absolute_difference_as_percent_of_the_mean_size": 48.8, "mean_absolute_difference_in_changes_between_members_as_percent_of_their_mean_size": null}}}, {"quantity": "the saddle point's enthalpy over the separate reactants at 298 K, in kJ/mol", "methods_and_checks": ["Single points, in Gaussian bases, on PBE0-D3(BJ) structures, with shared vibrational and spin–orbit terms. CCSD(T) is in a triple-zeta basis, with MP2's correction to quadruple zeta. A member may never have been made. The check that follows covers only the members that are marked as within it. A check on 9 measured activation energies (of β-hydride elimination from alkyls of B, Al and Ga, and of the decay of SiH4, Si2H6 and GeH4) missed its marks, as only 5 gave a saddle in PBE0. With ωB97M-V added for such saddles, 9 of the same cases give one, and ωB97M-V is off by a mean of 10 kJ/mol (6.3%), and most on Si2H6, whose saddle lies under its products. Its changes between like molecules are 83% off, and too few are clear for a verdict. Any complex of the two reactants isn't calculated here. Where a Lewis acid meets a base such as NH3 or H2O, the barrier from their complex can be higher by 100 kJ/mol or more."], "members": [{"member": "CoCp(chd) (X = Cp)", "note": "The saddle is a singlet, and leads to products of that spin or to their complex. Reaching the triplet product needs a change of spin, and a saddle in that spin may lie lower. Oxidative addition followed by reductive elimination, a common path on a centre with d electrons to spare, wasn't searched. ωB97M-V's reaction energy is 88 kJ/mol below CCSD(T)'s 268 (both electronic), so the main value is unsure. CCSD(T) is unsure for CoCp(chd), whose T1 diagnostic is 0.042. CCSD(T) is unsure for the saddle, whose T1 diagnostic is 0.042. Its own record has more doubts.", "ωB97M-V": 209.2, "PBE0-D3(BJ)": 192.1, "r²SCAN-D4": 184.1, "ωB97M(2)": 200.7, "CCSD(T)": 206.4}, {"member": "Co(MeCp)(chd) (X = MeCp, methylcyclopentadienyl)", "note": "The saddle is a singlet, and leads to products of that spin or to their complex. Reaching the triplet product needs a change of spin, and a saddle in that spin may lie lower. Oxidative addition followed by reductive elimination, a common path on a centre with d electrons to spare, wasn't searched. ωB97M-V's reaction energy is 91 kJ/mol below CCSD(T)'s 272 (both electronic), so the main value is unsure. CCSD(T) is unsure for Co(MeCp)(chd), whose T1 diagnostic is 0.041. CCSD(T) is unsure for the saddle, whose T1 diagnostic is 0.043. Its own record has more doubts.", "ωB97M-V": 207.5, "PBE0-D3(BJ)": 192.5, "r²SCAN-D4": 182.6, "ωB97M(2)": 207.1, "CCSD(T)": 202.9}], "agreement": {"margin": 4.0, "all methods": {"on_each_member's_sign": {"agree": 2, "disagree": 0}, "on_each_pair's_order": {"agree": 0, "disagree": 0, "too_close_to_tell": 1}}, "PBE0-D3(BJ) against ωB97M-V": {"on_each_member's_sign": {"agree": 2, "disagree": 0}, "on_each_pair's_order": {"agree": 0, "disagree": 0, "too_close_to_tell": 1}, "mean_difference": -16.0, "mean_absolute_difference_as_percent_of_the_mean_size": 7.7, "mean_absolute_difference_in_changes_between_members_as_percent_of_their_mean_size": null}, "r²SCAN-D4 against ωB97M-V": {"on_each_member's_sign": {"agree": 2, "disagree": 0}, "on_each_pair's_order": {"agree": 0, "disagree": 0, "too_close_to_tell": 1}, "mean_difference": -25.0, "mean_absolute_difference_as_percent_of_the_mean_size": 12.0, "mean_absolute_difference_in_changes_between_members_as_percent_of_their_mean_size": null}, "ωB97M(2) against ωB97M-V": {"on_each_member's_sign": {"agree": 2, "disagree": 0}, "on_each_pair's_order": {"agree": 0, "disagree": 0, "too_close_to_tell": 1}, "mean_difference": -4.45, "mean_absolute_difference_as_percent_of_the_mean_size": 2.1, "mean_absolute_difference_in_changes_between_members_as_percent_of_their_mean_size": null}, "CCSD(T) against ωB97M-V": {"on_each_member's_sign": {"agree": 2, "disagree": 0}, "on_each_pair's_order": {"agree": 0, "disagree": 0, "too_close_to_tell": 1}, "mean_difference": -3.7, "mean_absolute_difference_as_percent_of_the_mean_size": 1.8, "mean_absolute_difference_in_changes_between_members_as_percent_of_their_mean_size": null}}}]}